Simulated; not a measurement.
{"formula": "RbPbYO3", "space_group": "P2_1/m", "property": "electric field gradients and quadrupole couplings", "method": {"name": "r²SCAN+rVV10", "program": "dft", "known_error": "In our tests on 74 crystals, 83 quadrupole couplings of various elements lay typically 10% from the measured ones, and within 25% four times in five, though small ones can be far off."}, "notes": ["The gradients are for atoms at rest. Vzz is the tensor's principal value of largest size. A coupling is the size of eQVzz/h, for the isotope's tabulated quadrupole moment Q (Stone, IAEA, INDC(NDS)-0833, 2021). A site's number counts its element's sites in the structure's order.", "Spin–orbit coupling is left out, which can move the gradients at and beside Pb. In our tests it moved some heavy elements' by next to nothing, and Bi's in Bi₂Se₃ by over half.", "We haven't compared a gradient at Pb with measurement, so the known error doesn't cover it.", "The remaining notes are on the crystal's structure and ground state.", "The gap in r²SCAN+rVV10 is typically 20 to 30% too narrow, by our tests.", "With spin–orbit coupling a gap in r²SCAN+rVV10 is usually too narrow, so it needn't be nearer the real one than the gap without."], "values": {"sites": {"Rb": {"Vzz_1e21_V_per_m2": -9.76, "asymmetry": 0.19, "Vzz_axis": "at 39° to its shortest bond (to O)", "isotope": "87Rb", "quadrupole_coupling_size_MHz": 31.5, "highest_NQR_line_MHz": 15.8}, "Pb": {"Vzz_1e21_V_per_m2": -37.8, "asymmetry": 0.35}, "Y": {"Vzz_1e21_V_per_m2": 9.72, "asymmetry": 0.08}, "O1": {"Vzz_1e21_V_per_m2": -4.87, "asymmetry": 0.53, "isotope": "17O", "quadrupole_coupling_size_MHz": 3.02, "highest_NQR_line_MHz": 0.863}, "O2": {"Vzz_1e21_V_per_m2": 5.18, "asymmetry": 0.09, "isotope": "17O", "quadrupole_coupling_size_MHz": 3.21, "highest_NQR_line_MHz": 0.961}, "O3": {"Vzz_1e21_V_per_m2": 0.63, "asymmetry": 0.39, "isotope": "17O", "quadrupole_coupling_size_MHz": 0.388, "highest_NQR_line_MHz": 0.113}}}, "structure": {"cell": {"a": 7.021, "b": 3.496, "c": 8.876, "beta": 92.68}, "sites": [["Rb", "2e", 0.0953, 0.25, 0.177], ["Pb", "2e", 0.7398, 0.25, 0.469], ["Y", "2e", 0.419, 0.25, 0.8444], ["O", "2e", 0.1608, 0.25, 0.6776], ["O", "2e", 0.4885, 0.25, 0.3061], ["O", "2e", 0.6769, 0.25, 0.0101]], "relaxed_in": "r²SCAN+rVV10", "starting_structure": "a calculated one from the Alexandria database"}, "ground_state": {"method": "r²SCAN+rVV10", "program": "dft", "energy_above_hull_meV_per_atom": 40, "magnetic_order": "none"}, "run_times": {"this_property": ["r²SCAN+rVV10 single point with electric field gradients (12 atoms, 168 k-points): 10 s on 16 vCPUs (Intel Xeon)."]}}